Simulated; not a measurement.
{"formula": "CsMgCl3", "space_group": "P6_3/mmc", "property": "band gap", "method": {"name": "HSE06, without phonons or spin–orbit coupling, but for the values that name the coupling", "program": "dft"}, "structure": {"cell": {"a": 7.188, "c": 6.124}, "sites": [["Cs", "2c", "1/3", "2/3", 0.25], ["Mg", "2a", 0, 0, 0], ["Cl", "6h", 0.842, 0.684, 0.25]], "relaxed_in": "r²SCAN+rVV10", "starting_structure": "a calculated one from the Materials Project"}, "values": {"band_gap_eV": 6.8, "gap_type": "direct", "valence_top_at": "Γ", "conduction_bottom_at": "Γ", "least_direct_gap_eV": 6.8, "band_gap_with_spin_orbit_eV": 6.8}, "measured": ["Measured: band gap 8.5 eV."], "ground_state": {"method": "r²SCAN+rVV10", "program": "dft", "energy_above_hull_meV_per_atom": 0, "band_gap_eV": 6.15, "magnetic_order": "none"}, "notes_on_the_results": {"notes": ["Spin–orbit coupling doesn't change the gap in r²SCAN on this structure, and so is taken not to change HSE06's."], "on_the_method": {"known_error": "In our tests on 19 halides to which it gave over 6 eV, HSE06 was 2 eV narrower than the measured gap on average."}}, "run_times": {"this_property": ["HSE06 single point with band energies (10 atoms, 3×3×3 k-mesh, bands at 4 k-points): 20 s on 16 vCPUs (AMD EPYC).", "r²SCAN single point, 2 runs (10 atoms): 13 s (162 k-points) and 14 s (4×4×4 k-mesh) on 4 vCPUs.", "r²SCAN single point with band energies, 2 runs (10 atoms, 4×4×4 k-mesh): 10 s (bands at 3 k-points) and 13 s (bands at 40 k-points) on 4 vCPUs (AMD EPYC).", "r²SCAN+SOC single point with band energies (10 atoms, 4×4×4 k-mesh, with a search for the band edges over many further k-points): 11 s on 16 vCPUs (AMD EPYC).", "Together these used 12 vCPU-minutes.", "Of these, the runs added for a study of the band edges with spin–orbit coupling (methods run: r²SCAN, r²SCAN+SOC) used 6.3 vCPU-minutes.", "A calculation may also rest on runs that weren't added for it."]}}